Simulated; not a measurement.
{"formula": "ZnO", "crystal": "ZnO", "space_group": "P6_3mc", "property": "how much a point defect lowers the lattice thermal conductivity", "of": {"defect": "In on Zn's site", "site": "2b (0.3333, 0.6667, -0.0003)", "charge": 1, "unpaired_electrons": 0, "guest's_distance_from_that_site_in_r²SCAN_Å": 0.03, "masses_amu": {"In": 114.8, "Zn": 65.4}, "1e20_per_cm3_as_percent_of_the_atoms": 0.12}, "series": ["Defects on Zn's site in ZnO, at a charge of +1, as scatterers of heat", "In on Zn's site in ZnO, at each charge, as a scatterer of heat", "In on Zn's site in different crystals, at a charge of +1, as a scatterer of heat"], "method": {"programs": "VASP 6.6.1 for the forces, phono3py 4.13 for three-phonon scattering and the Boltzmann equation, FourPhonon 1.3 for four-phonon scattering, and our own scripts for the sum over the three lowest branches, isotope scattering (by Tamura's formula), relaxations, force constants and T-matrix", "steps": ["The defect's spin and starting structure were taken from a separate search of ours in VASP, among several structures. By that search's energies in r²SCAN, set against HSE06's band edges, this is its stable charge for Fermi levels from 0 to 2.51 eV above the valence-band top, in a gap of 2.54 eV.", "It was relaxed in r²SCAN in supercells of 72 and 192 sites, and from r²SCAN's structure in HSE06 and in PBEsol in 72, each at that method's own lattice constants, in a uniform background charge. Since one k-point can distort a defect in the small supercell, r²SCAN relaxed it there with 3 symmetric ones, and the force that one alone then leaves was taken out of the other two methods' relaxations. Its distances and stretching constants are given for the large supercell in r²SCAN, and for the small one in the other two.", "In each of those, force constants were calculated for the guest and its first neighbours, and for any far-moved or spin-bearing atoms and their neighbours, by moves of ±0.02 Å, with symmetry used for equivalent atoms. In r²SCAN's small supercell that was done for the nearest 18 atoms, out to about the second neighbours, and every method takes the outer ones' part from there. HSE06 and PBEsol take the change from the small supercell to the large one from r²SCAN. Further out, to about 9 Å, the change in the force constants comes from the defect's strain and the pure crystal's third-order constants.", "Each phonon's rate of scattering is the T-matrix's, which holds to all orders for one defect in an endless crystal (after Mingo and others, 2010). It's averaged over the defect's orientations, multiplied by the concentration, and added to the phonon's other rates. A rate that is given for a frequency is a weighted mean over the phonons within about 12% of it, each scaled to it as the fourth power (or within about 20% and as the square, for the pure crystal's). So near a sharp resonance it can be far from the rate at that very frequency. Mass and bonds interfere, so their separate parts don't add up to the whole. A resonance here is a frequency at which one scattering channel's phase shift rises through an odd multiple of π/2, where that channel scatters as strongly as it can. It may be sharp or very broad, and is counted only if the shift goes on by at least 0.1π before it falls back. The shifts are found with the crystal's spectrum smoothed over about 0.2% of its highest frequency, so a resonance that needs a sharper feature of that spectrum, such as a flat band's edge, isn't counted. In 200 tests on coarser grids of frequencies and wavevectors, 96% gave the same result within 3%. In the others the lowest resonance moved by up to 60%, or was found on only one grid.", "The pure crystal was relaxed in each method, at 0 K and with no thermal expansion. HSE06's was relaxed in r²SCAN with the hybrid's change in the forces and stress added, as found in a supercell of 72 atoms.", "Its harmonic force constants come from moving each atom by ±0.02 Å, in r²SCAN in a supercell of 192 atoms. HSE06's and PBEsol's are those, plus the method's own difference from r²SCAN in 72 atoms. Each supercell has one k-point, away from Γ, and a cutoff of 420 eV. The dipoles' long-range part has VASP's Born charges in PBEsol, and the electronic permittivity in r²SCAN from our DFT code. It's multiplied by 1.09 in HSE06 and 0.88 in PBEsol, as fitted to their distant force constants.", "Its third- and fourth-order constants were fitted to the forces in small, randomly shaken supercells, in r²SCAN and in PBEsol. HSE06 has no fit of its own. It takes r²SCAN's, with the third order multiplied by 0.94, the ratio of the two methods' cubic forces in one shaken supercell.", "The conductivity is the lattice's alone, with three-phonon, four-phonon and natural isotope scattering, and is a mean over directions unless one is named. Relaxation times were summed over a mesh of 10,625 wavevectors, except in the three lowest branches, which our own script summed over 6,000 distinct ones that crowd towards Γ. There the three- and four-phonon rates are interpolated, with the three-phonon ones near Γ calculated on meshes two and four times as fine. For longer waves than were calculated, both are taken to fall as the square of the frequency. What the full solution of the Boltzmann equation adds to the relaxation times' result was taken from a mesh of 2,025 wavevectors, and the tunnelling between branches was added."], "known_error": "This method missed our pass mark against measurements at 300 K. For 11 impurities that give few free carriers, r²SCAN's added thermal resistivity is typically off by a factor of 1.6, either way, where the mark was 1.5. The worst three are off by 2.5 to 3, and the conductivity itself typically by 22%. Of 21 pairs of their samples that differ clearly, 15 are in the right order. A twelfth impurity gave no result. No oxide is in that check. It's much worse for dopants that give free carriers. For five in Si, 3C-SiC and GaN, the measured added resistivity is typically four times r²SCAN's, and can be far more, probably because the carriers' own scattering is left out. So these values aren't those of a crystal with that many free carriers. The change in the force constants is cut off beyond the nearest atoms, in every method alike. Against r²SCAN's own forces for a frozen sound wave, on ten dopants, that put the bonds' part of the scattering off by about 10% in the middle of the acoustic band, and by a typical factor of 1.5 (2.7 at worst) at the lowest frequencies tested, either way. Against published calculations of 12 defects, r²SCAN's added resistivity is within 40% for nine. For three shallow dopants it's about two to four times smaller than theirs, which we haven't explained."}, "results": {"r²SCAN": {"mean_conductivity_at_300_K_without_free_carriers_W_per_m_K": {"pure": 45.6, "1e17 per cm³": 45.6, "1e18 per cm³": 45.4, "1e19 per cm³": 43.6, "1e20 per cm³": 34.1, "1e21 per cm³": 16.6}, "defects_per_cm3_that_lower_it_by": {"a tenth": 2.6e+19, "half": 4.4e+20}, "with_1e20_defects_per_cm3": {"fall_at_300_K_percent": 25, "added_thermal_resistivity_at_300_K_m_K_per_kW": 7.4, "conductivity_at_300_K_with_part_of_the_scattering_W_per_m_K": {"the change of mass alone": 38.8, "the change of the bonds alone": 39.9}, "other_conductivities_W_per_m_K": {"across c, at 300 K": {"pure": 44.1, "with_defects": 33.4}, "along c, at 300 K": {"pure": 48.6, "with_defects": 35.6}, "at 200 K": {"pure": 77.9, "with_defects": 50.9}, "at 400 K": {"pure": 31.5, "with_defects": 25.4}, "at 600 K": {"pure": 18.9, "with_defects": 16.4}, "with boundaries that limit free paths to 20 nm, at 300 K": {"pure": 11.0, "with_defects": 9.82}, "with boundaries that limit free paths to 100 nm, at 300 K": {"pure": 22.2, "with_defects": 18.0}, "with boundaries that limit free paths to 1000 nm, at 300 K": {"pure": 36.3, "with_defects": 27.2}}, "below_which_half_of_the_heat_is_carried_by_relaxation_times_at_300_K": {"frequency_THz": {"pure": 2.4}, "free_path_nm": {"pure": 98}}, "mean_scattering_rates_of_phonons_at_300_K_per_ns": {"1.5 THz": {"by_the_defects": 3.0, "by_their_mass_alone": 0.78, "by_their_bonds_alone": 0.95, "in_the_pure_crystal": 14}, "2 THz": {"by_the_defects": 23, "by_their_mass_alone": 4.0, "by_their_bonds_alone": 4.1, "in_the_pure_crystal": 22}, "3 THz": {"by_the_defects": 34, "by_their_mass_alone": 21, "by_their_bonds_alone": 22, "in_the_pure_crystal": 72}, "4 THz": {"by_the_defects": 19, "by_their_mass_alone": 15, "by_their_bonds_alone": 10, "in_the_pure_crystal": 120}}}, "lowest_resonance": {"frequency_THz": 2.3}, "the_guest's_neighbours": [{"to": "3 O", "distance_Å": 2.06, "stretching_constant_eV_per_Å2": 11.1}, {"to": "1 O", "distance_Å": 2.08, "stretching_constant_eV_per_Å2": 9.9}], "Zn's_neighbours_in_the_pure_crystal": [{"to": "3 O", "distance_Å": 1.97, "stretching_constant_eV_per_Å2": 6.0}, {"to": "1 O", "distance_Å": 1.98, "stretching_constant_eV_per_Å2": 5.6}], "principal_stiffnesses_against_moving_that_atom_alone_eV_per_Å2": {"In": [17.0, 19.8, 19.8], "Zn in the pure crystal": [10.8, 11.5, 11.5]}}, "HSE06": {"mean_conductivity_at_300_K_without_free_carriers_W_per_m_K": {"pure": 51.5, "1e17 per cm³": 51.5, "1e18 per cm³": 51.3, "1e19 per cm³": 49.5, "1e20 per cm³": 39.5, "1e21 per cm³": 19.9}, "defects_per_cm3_that_lower_it_by": {"a tenth": 3e+19, "half": 5e+20}, "with_1e20_defects_per_cm3": {"fall_at_300_K_percent": 23, "added_thermal_resistivity_at_300_K_m_K_per_kW": 5.9, "conductivity_at_300_K_with_part_of_the_scattering_W_per_m_K": {"the change of mass alone": 43.6, "the change of the bonds alone": 46.5}, "other_conductivities_W_per_m_K": {"across c, at 300 K": {"pure": 50.4, "with_defects": 39.1}, "along c, at 300 K": {"pure": 53.7, "with_defects": 40.4}, "at 200 K": {"pure": 88.8, "with_defects": 60.3}, "at 400 K": {"pure": 35.4, "with_defects": 29.0}, "at 600 K": {"pure": 21.1, "with_defects": 18.6}, "with boundaries that limit free paths to 20 nm, at 300 K": {"pure": 11.0, "with_defects": 9.82}, "with boundaries that limit free paths to 100 nm, at 300 K": {"pure": 22.6, "with_defects": 18.5}, "with boundaries that limit free paths to 1000 nm, at 300 K": {"pure": 39.1, "with_defects": 29.8}}, "below_which_half_of_the_heat_is_carried_by_relaxation_times_at_300_K": {"frequency_THz": {"pure": 2.3}, "free_path_nm": {"pure": 140}}, "mean_scattering_rates_of_phonons_at_300_K_per_ns": {"1.5 THz": {"by_the_defects": 1.6, "by_their_mass_alone": 0.66, "by_their_bonds_alone": 0.47, "in_the_pure_crystal": 11}, "2 THz": {"by_the_defects": 9.7, "by_their_mass_alone": 3.2, "by_their_bonds_alone": 1.7, "in_the_pure_crystal": 18}, "3 THz": {"by_the_defects": 38, "by_their_mass_alone": 27, "by_their_bonds_alone": 22, "in_the_pure_crystal": 66}, "4 THz": {"by_the_defects": 23, "by_their_mass_alone": 18, "by_their_bonds_alone": 11, "in_the_pure_crystal": 130}}}, "lowest_resonance": {"frequency_THz": 2.5}, "the_guest's_neighbours": [{"to": "3 O", "distance_Å": 2.05, "stretching_constant_eV_per_Å2": 11.3}, {"to": "1 O", "distance_Å": 2.07, "stretching_constant_eV_per_Å2": 10.1}], "Zn's_neighbours_in_the_pure_crystal": [{"to": "3 O", "distance_Å": 1.98, "stretching_constant_eV_per_Å2": 5.6}, {"to": "1 O", "distance_Å": 1.99, "stretching_constant_eV_per_Å2": 5.2}], "principal_stiffnesses_against_moving_that_atom_alone_eV_per_Å2": {"In": [17.6, 20.3, 20.3], "Zn in the pure crystal": [10.6, 11.4, 11.4]}}, "PBEsol": {"mean_conductivity_at_300_K_without_free_carriers_W_per_m_K": {"pure": 44.0, "1e17 per cm³": 43.9, "1e18 per cm³": 43.7, "1e19 per cm³": 42.1, "1e20 per cm³": 33.5, "1e21 per cm³": 16.8}, "defects_per_cm3_that_lower_it_by": {"a tenth": 2.8e+19, "half": 4.9e+20}, "with_1e20_defects_per_cm3": {"fall_at_300_K_percent": 24, "added_thermal_resistivity_at_300_K_m_K_per_kW": 7.1, "conductivity_at_300_K_with_part_of_the_scattering_W_per_m_K": {"the change of mass alone": 37.4, "the change of the bonds alone": 39.2}, "other_conductivities_W_per_m_K": {"across c, at 300 K": {"pure": 42.8, "with_defects": 32.9}, "along c, at 300 K": {"pure": 46.3, "with_defects": 34.6}, "at 200 K": {"pure": 75.2, "with_defects": 50.4}, "at 400 K": {"pure": 30.4, "with_defects": 24.8}, "at 600 K": {"pure": 17.9, "with_defects": 15.8}, "with boundaries that limit free paths to 20 nm, at 300 K": {"pure": 10.4, "with_defects": 9.25}, "with boundaries that limit free paths to 100 nm, at 300 K": {"pure": 20.8, "with_defects": 17.1}, "with boundaries that limit free paths to 1000 nm, at 300 K": {"pure": 34.5, "with_defects": 26.3}}, "below_which_half_of_the_heat_is_carried_by_relaxation_times_at_300_K": {"frequency_THz": {"pure": 2.2}, "free_path_nm": {"pure": 110}}, "mean_scattering_rates_of_phonons_at_300_K_per_ns": {"1.5 THz": {"by_the_defects": 2.6, "by_their_mass_alone": 0.86, "by_their_bonds_alone": 0.75, "in_the_pure_crystal": 13}, "2 THz": {"by_the_defects": 22, "by_their_mass_alone": 4.8, "by_their_bonds_alone": 3.3, "in_the_pure_crystal": 22}, "3 THz": {"by_the_defects": 30, "by_their_mass_alone": 19, "by_their_bonds_alone": 19, "in_the_pure_crystal": 77}, "4 THz": {"by_the_defects": 16, "by_their_mass_alone": 13, "by_their_bonds_alone": 8.2, "in_the_pure_crystal": 120}}}, "lowest_resonance": {"frequency_THz": 2.3}, "the_guest's_neighbours": [{"to": "3 O", "distance_Å": 2.06, "stretching_constant_eV_per_Å2": 10.5}, {"to": "1 O", "distance_Å": 2.07, "stretching_constant_eV_per_Å2": 9.6}], "Zn's_neighbours_in_the_pure_crystal": [{"to": "4 O", "distance_Å": 1.97, "stretching_constant_eV_per_Å2": 5.6}], "principal_stiffnesses_against_moving_that_atom_alone_eV_per_Å2": {"In": [16.2, 18.5, 18.5], "Zn in the pure crystal": [10.4, 10.9, 10.9]}}}, "agreement": "At 300 K, 1e20 of these defects per cm³ lower the mean conductivity by 25% in r²SCAN, 23% in HSE06 and 24% in PBEsol. So the methods roughly agree on the added resistivity, whose largest value is 1.25 times the smallest. Beside that of the Zn that it replaces, the guest's mean stiffness is 67% higher in r²SCAN, 74% higher in HSE06 and 66% higher in PBEsol. In r²SCAN and PBEsol the changes of mass and of the bonds scatter about equally; in HSE06 the change of mass alone scatters more than that of the bonds. The lowest resonance is at 2.3 THz in r²SCAN, 2.5 THz in HSE06 and 2.3 THz in PBEsol.", "structure": {"host": {"cell_in_Å": {"r²SCAN": {"a": 3.241, "c": 5.22}, "HSE06": {"a": 3.255, "c": 5.244}, "PBEsol": {"a": 3.236, "c": 5.225}}, "sites_in_r²SCAN": [["Zn", "2b", 0.3333, 0.6667, -0.0003], ["O", "2b", 0.3333, 0.6667, 0.3793]], "starting_structure": "a measured one from the Crystallography Open Database"}, "the_guest's_place_in_r²SCAN_as_fractions_of_the_cell": [0.334, 0.667, 0.993], "nearby_atoms_in_r²SCAN_in_Å_from_the_guest_with_x_along_a_and_y_in_the_plane_of_a_and_b": [["In", 0.0, 0.0, 0.0], ["O", 1.7, -0.98, -0.62], ["O", 0.0, 1.96, -0.62], ["O", -1.7, -0.98, -0.62], ["O", 0.0, 0.0, 2.08], ["O", 0.0, 0.0, -3.12], ["Zn", 1.66, -0.96, -2.64], ["Zn", 0.0, 1.92, -2.64], ["Zn", -1.67, -0.96, -2.64], ["Zn", 1.66, -0.96, 2.7], ["Zn", 0.0, 1.92, 2.7], ["Zn", 1.65, -2.88, 0.05], ["Zn", 3.31, 0.01, 0.05], ["Zn", 1.67, 2.87, 0.05], ["Zn", -3.31, 0.01, 0.05], ["Zn", -1.66, -0.96, 2.7], ["Zn", -1.65, -2.88, 0.05], ["Zn", -1.67, 2.87, 0.05]]}, "notes": {"on all the methods": ["These values are for this defect alone, spread at random, with no clusters or precipitates. The higher concentrations may be far more than the crystal can dissolve.", "A charged defect comes with free carriers or with other defects that balance its charge, and their own scattering is left out, as is any heat that carriers conduct. For a shallow dopant, the free carriers can scatter more than the dopant does.", "The charge's pull on the ions is included only within the supercell. In 16 tests in r²SCAN, carrying it on to 11 Å by Coulomb's law typically raised the added resistivity by about 10% (from −4 to +21%), so it's probably a little low here, unless other charges screen that pull. The rates at the lowest frequencies typically rose by half, and at most nearly threefold, while some others fell. In 56 more tests it moved the lowest resonance by over 10% in about a tenth, and at most by a factor of two.", "Spin–orbit coupling is left out.", "In r²SCAN, the added resistivity at 1e20 per cm³ changes by 3.6% without the finest mesh of wavevectors, by relaxation times, and by 12% if the second neighbours' own force constants come from the strain alone.", "The pure crystal's own force constants and scattering rates were calculated once beforehand, in 715 core-hours, which the runs below leave out.", "VASP prints its BRMIX warning once in a charged cell's first, rough run, since that starts from neutral atoms' density. That one is harmless."]}, "run_times": ["r²SCAN relaxation in VASP, 3 runs (72 to 192 atoms): 753 to 2,209 s each on 32 vCPUs (AMD EPYC, Intel Xeon).", "r²SCAN relaxation in VASP (72 atoms): 153 s on 16 vCPUs (AMD EPYC).", "r²SCAN force constants in VASP, 2 runs (72 atoms): 2,370 to 2,505 s each on 16 vCPUs (AMD EPYC, Intel Xeon).", "the change in the force constants, and the supercell's stability, 8 runs: 1 to 3 s each on 4 vCPUs (AMD EPYC, Intel Xeon).", "r²SCAN force constants in VASP, 3 runs (192 atoms): 4,977 to 6,432 s each on 32 vCPUs (AMD EPYC).", "the T-matrix, and the Boltzmann equation in phono3py, 3 runs: 170 to 207 s each on 16 vCPUs (AMD EPYC, Intel Xeon).", "the scattering's phase shifts, for any resonances, 3 runs: 60 to 74 s each on 16 vCPUs (Intel Xeon).", "HSE06 relaxation in VASP (72 atoms): 717 s on 32 vCPUs (AMD EPYC).", "HSE06 force constants in VASP, 3 runs (72 atoms): 1,527 to 1,658 s each on 32 vCPUs (AMD EPYC).", "PBEsol relaxation in VASP (72 atoms): 223 s on 16 vCPUs (AMD EPYC).", "PBEsol force constants in VASP (72 atoms): 959 s on 16 vCPUs (Intel Xeon)."]}